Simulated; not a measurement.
{"formula": "Cu3VTe3S", "space_group": "R3m", "property": "doping limits", "method": {"name": "r²SCAN supercells of the charged native defects, at one k-point, corrected for their size, and set against HSE06's band edges", "program": "VASP 6.6.1, with our DFT code for the band edges and the permittivity, and pydefect 0.10.1 for the correction", "known_error": "Where two crystals' limits differed by 0.75 eV or more, the one with the lower value had reached the higher measured carrier density in 26 of 26 p-type pairs, mostly against three oxides, and 36 of 47 n-type ones, and in wide gaps the limits can be too hopeful by 0.7 eV or more."}, "notes": ["The limits are from vacancies of Cu, V, Te and S; interstitial Cu, V, Te and S; the antisites S on Cu, S on V, Te on Cu, Te on V, Cu on S, Cu on Te, V on S, V on Te, V on Cu and Cu on V. Net charges are in brackets, with any spin. With its electrons paired, each is taken at its usual charges, or, if it has none, at growing charges of both signs, up to one that is too great for it, and beyond 4 only as far as its ions' full charges lead. Unpaired electrons are tried where one of those states has a level for them. A listed state needn't be the defect's stable one anywhere in the gap, and at a high charge may include carriers that the host traps beside it. The supercell has 48 atoms, and its images lie 9.9 Å apart. There, at one mean-value k-point, away from Γ, VASP relaxed 153 defect structures with PBEsol, and then, with r²SCAN, each defect's best at each charge that it held. A relaxation stops, often at its first step in the second functional, once it is predicted to gain under 4 meV more in the first or 8 meV in the second, and that gain is counted. One that runs out of steps may have up to 50 meV left. The size correction (after Kumagai and Oba) uses a static permittivity of 9.6 to 10.3 by axis.", "A limit is the Fermi level at which the first of these native defects costs nothing, and says nothing of whether a dopant dissolves or is shallow.", "The remaining notes are on the crystal's structure and ground state.", "r²SCAN puts Cu's and Ag's filled d levels too high, so such a compound's gap is typically 0.6 to 1.1 eV too narrow, and can close."], "caution": "Some of these results are doubtful; see the notes after them.", "values": {"host_band_gap_eV": 1.05, "p_type_limit_above_valence_band_eV": -0.21, "n_type_limit_below_conduction_band_eV": -0.08, "growth_for_these_limits": "the best for each doping"}, "structure": {"cell": {"a": 8.055, "c": 10.308}, "sites": [["Cu", "9b", 0.1599, 0.8401, 0], ["V", "3a", 0, 0, 0.1677], ["Te", "9b", 0.1727, 0.8273, 0.2496], ["S", "3a", 0, 0, 0.9538]], "relaxed_in": "r²SCAN", "starting_structure": "a calculated one, made by putting other elements into a structure from the Materials Project or the Crystallography Open Database and relaxing it with the learned potential PET-OMat"}, "ground_state": {"method": "r²SCAN", "program": "our DFT code", "energy_above_hull_meV_per_atom": 3, "magnetic_order": "none"}, "notes_on_the_results": {"notes": ["Aligned by the mean electrostatic potential, HSE06's valence-band top lies 0.32 eV below r²SCAN's, and its conduction-band bottom 0.13 eV above r²SCAN's, whose gap is 0.60 eV with the supercell's settings. These values leave out spin–orbit coupling, which narrows the ground state's gap by 0.04 eV. The chemical potentials are bounded by the crystal's competing phases, calculated in our DFT code with r²SCAN at 0 K. Any lower form of its own formula is ignored. These energies put the crystal 3 meV per atom above its competing phases of other formulas, which is within the functional's error, so it is taken as level with them, which narrows the chemical potentials' range or fixes them.", "p-type limit: −0.21 eV, counted from the valence-band top into the gap, and so inside the band. Only with the Fermi level there would interstitial Cu (+) cost nothing. By HSE06's edges that is too near the edge to tell whether p-type doping is hindered. This is with chemical potentials, counted from the elements at 0 K, of −0.06 eV for Cu, −1.76 eV for V, −0.12 eV for Te and −0.96 eV for S, in equilibrium with solid Cu₃VTe₄ from the Materials Project, solid Cu₃VTeS₃ from our own calculations, solid CuTe from our own calculations and solid V₃S₄ from the Materials Project. The limit depends on how stable solid Cu₃VTeS₃ and solid CuTe really are, for which only a predicted structure was used.", "In that growth, with the Fermi level at the valence-band top, the formation energies, in the order in which the donors would pin it, are 0.21 eV for interstitial Cu (+), 1.68 eV for interstitial V (2+, spin 3/2), 2.85 eV for interstitial V (3+), 3.36 eV for Te on Cu (3+), 2.49 eV for V on Cu (2+), 2.62 eV for Te on Cu (2+, spin 1/2), 6.88 eV for interstitial V (5+), 1.52 eV for V on Cu (+, spin 3/2), 6.50 eV for V on S (4+, spin 1/2), 8.69 eV for V on S (5+), 2.23 eV for Te on Cu (+), 7.02 eV for V on S (3+), 4.76 eV for V on S (2+, spin 3/2), 2.39 eV for the S vacancy (+, spin 1/2), 2.41 eV for the Te vacancy (+, spin 1/2), 2.85 eV for Cu on S (+), 2.98 eV for Cu on Te (+), 3.08 eV for Te on V (+), 3.15 eV for S on Cu (+), 4.58 eV for V on S (+, spin 1), 4.60 eV for S on V (+) and 5.45 eV for V on Te (+, spin 2). Where a defect costs more at a greater charge, by these energies it never takes that charge with the Fermi level in the gap. For the Te vacancy (2+) there is only a rough estimate from PBEsol, by which it would pin the Fermi level later. Interstitial Cu (+) has 3 Cu at 2.60 Å, 5 Te at 2.71 to 3.15 Å and 1 V at 2.83 Å.", "n-type limit: −0.08 eV, counted from the conduction-band bottom into the gap, and so inside the band. Only with the Fermi level there would the Cu vacancy (−) cost nothing. By HSE06's edges that is too near the edge to tell whether n-type doping is hindered. This is with chemical potentials, counted from the elements at 0 K, of −0.05 eV for Cu, −1.75 eV for V, −0.13 eV for Te and −0.97 eV for S, in equilibrium with solid Cu₃VTe₄ from the Materials Project, solid Cu₃VTeS₃ from our own calculations, solid V₃S₄ from the Materials Project and solid Cu₇Te₄ from OQMD. The limit depends on how stable solid Cu₃VTeS₃ and solid Cu₇Te₄ really are, for which only a predicted structure was used.", "In that growth, with the Fermi level at the conduction-band bottom, the formation energies, in the order in which the acceptors would pin it, are 0.08 eV for the Cu vacancy (−), 0.61 eV for Cu on V (3−, spin 1/2), 1.08 eV for Cu on V (4−), 1.87 eV for the V vacancy (4−, spin 1/2), 2.54 eV for the V vacancy (5−), 3.36 eV for S on V (4−, spin 1/2), 4.35 eV for S on V (5−), 2.82 eV for Te on V (3−), 2.83 eV for S on V (3−), 2.54 eV for Te on V (2−, spin 1/2), 2.66 eV for S on V (2−, spin 1/2), 3.06 eV for interstitial S (2−), 3.31 eV for interstitial Te (2−), 5.45 eV for V on Te (3−, spin 1), 5.62 eV for V on S (3−, spin 1), 1.95 eV for Te on V (−), 2.57 eV for interstitial Te (−, spin 1/2), 2.67 eV for the S vacancy (−, spin 1/2), 2.70 eV for Cu on S (−, spin 1), 5.54 eV for V on S (2−, spin 3/2), 5.57 eV for V on Te (2−, spin 3/2), 2.80 eV for interstitial S (−, spin 1/2), 2.91 eV for Cu on Te (−, spin 1), 3.22 eV for S on V (−), 5.42 eV for V on S (−, spin 1) and 5.52 eV for V on Te (−, spin 1). Where a defect costs more at a greater charge, by these energies it never takes that charge with the Fermi level in the gap. Around the Cu vacancy (−), its nearest S (at first 2.28 Å away) moves about 0.05 Å outwards, and its 3 nearest Te (at first 2.57 Å away) move about 0.1 Å inwards.", "The S vacancy (2+), interstitial V (4+), S on Cu (3+), S on Cu (2+), S on V (3+), S on V (2+), Te on V (3+), Te on V (2+), Cu on S (3+), Cu on S (2+), Cu on Te (3+), Cu on Te (2+), V on S (7+), V on S (6+), V on Te (3+), V on Te (2+), V on Cu (4+) and V on Cu (3+) are left out, since each doesn't hold that charge here, and takes electrons from the valence band or from distant atoms. The S vacancy (2−), the Te vacancy (2−), the Te vacancy (−), S on V (7−), S on V (6−), Te on V (5−), Te on V (4−), Cu on S (3−), Cu on S (2−), Cu on Te (3−) and Cu on Te (2−) are left out, since each doesn't hold that charge here, and gives electrons to the conduction band or to distant atoms. Whether a defect holds a charge was tested only in PBEsol or r²SCAN, so a state that is left out might be held with the Fermi level between r²SCAN's band edge and HSE06's. Both limits lie beyond r²SCAN's own band edges, so such a state could pin the Fermi level sooner. A hole or an electron in a wide orbital that is made of a band's own states is taken to move with that band's edge from r²SCAN to HSE06. The formation energies above include that change, which is 1.29 eV for interstitial V (5+), 0.64 eV for S on Cu (+), 0.64 eV for S on V (+), 0.26 eV for interstitial S (2−), 0.13 eV for interstitial S (−, spin 1/2), 0.26 eV for interstitial Te (2−), 0.26 eV for S on V (5−), 0.13 eV for Te on V (2−, spin 1/2) and 0.13 eV for V on S (3−, spin 1)."]}, "run_times": {"this_property": ["Our DFT code, HSE06 single point with band energies (8 atoms, 108 k-points, bands at 5 k-points): 1.9 min on 16 vCPUs (Intel Xeon).", "Our DFT code, HSE06 single point (8 atoms, 108 k-points): 52 s on 16 vCPUs (Intel Xeon).", "Our DFT code, r²SCAN single point with band energies (8 atoms, 108 k-points, bands at 4 k-points): 13 s on 4 vCPUs (Intel Xeon).", "Our DFT code, r²SCAN DFPT Γ-point phonons, permittivity and Born charges with their ground state (8 atoms, 112 k-points, 250-point k-mesh for the density and further k-points of its own for the field's response): 66 s on 16 vCPUs (AMD EPYC).", "pydefect, finite-size charge corrections, 220 runs: 2 to 5 s each on 4 vCPUs, summing to 10 min.", "Its runs, timed or not, include those on the perfect crystal, and any on an element, but not those behind its hull of competing phases."]}}